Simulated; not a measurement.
{"formula": "NaOsF6", "space_group": "Fm-3m", "property": "orbital make-up of the electronic states", "method": {"name": "r²SCAN, with Löwdin's projections of the states", "program": "our DFT code", "known_error": "In our tests on 61 crystals, our DFT code and VASP agreed within 0.05 eV on a centre and 1 point on a share nine times in ten, but another choice of orbitals often changes a share by 10 to 60% of itself, and typically moves a centre by 0.1 eV, or by 0.3 for an early metal's d and 0.7 for a metal's p."}, "notes": ["Our DFT code projects the states on free atoms' orbitals, made orthogonal by Löwdin's method, and our own script averages over energy, so counts and shares are approximate.", "A shell's centre is the mean energy of the middle 80% of its filled states, over all its element's atoms, and its marks are the means around their 10% and 90% points. Its count includes its share of the bonds, so a formally empty shell has one too.", "What a shell has below the lowest energy that is counted, as in the 2s bands of N, O and F, is left out, so its count can be short.", "Energies are from the valence-band top, and states are counted down to −12 eV. A shell may have gaps between its marks, so its centre is a mean and needn't be a level. Weight in a distant band can pull a mark far out, and the centre too.", "The shares of the highest filled and the lowest empty state are means over any states that are degenerate with them. Those within 0.3 eV can differ, since a flatter band nearby can outweigh that state.", "The rest of the states lies in shells that aren't named, such as most elements' outer s, or in no orbital, as between the atoms. Most metals' empty p shells aren't projected on, so their neighbours' counts and shares take in part of that weight.", "These states are calculated without spin–orbit coupling, which would split Os 5d.", "The remaining notes are on the crystal's structure and ground state.", "With spin–orbit coupling a gap in r²SCAN is usually too narrow, so it needn't be nearer the real one than the gap without.", "The magnetic orders were compared without spin–orbit coupling, which is strong on Os, and can change which is lowest.", "r²SCAN can choose the wrong magnetic order, or give one to a crystal that really has none."], "caution": "The crystal's structure or ground state is in some doubt; see the notes after the results.", "structure": {"cell": {"a": 8.307}, "sites": [["Na", "4a", 0, 0, 0], ["Os", "4b", 0.5, 0.5, 0.5], ["F", "24e", 0.273, 0, 0]], "relaxed_in": "r²SCAN", "starting_structure": "a calculated one, made by putting other elements into a structure from the Materials Project or the Crystallography Open Database and relaxing it with the learned potential PET-OMat"}, "values": {"filled_shells": {"Os 5d": {"electrons_per_atom": 4.9, "centre_eV": -4.39, "lower_mark_eV": -7.0, "upper_mark_eV": -0.1}, "F 2p": {"electrons_per_atom": 5.5, "centre_eV": -3.99, "lower_mark_eV": -6.5, "upper_mark_eV": -2.4}}, "shares_within_0.3_eV_of_the_valence_band_top_percent": {"Os 5d": 53, "F 2p": 45, "the rest": 2}, "shares_within_0.3_eV_of_the_conduction_band_bottom_percent": {"Os 5d": 70, "F 2p": 28, "the rest": 2}, "shares_of_the_highest_filled_state_percent": {"Os 5d": 53, "F 2p": 46, "the rest": 1}, "shares_of_the_lowest_empty_state_percent": {"Os 5d": 70, "F 2p": 27, "the rest": 3}}, "ground_state": {"method": "r²SCAN", "program": "our DFT code", "energy_above_hull_meV_per_atom": 7, "magnetic_order": "antiferromagnetic"}, "notes_on_the_results": {"notes": ["The remaining notes are on the crystal's structure and ground state.", "The crystal lies 7 meV per atom above another structure of this formula, one built by analogy with a form of LiOsF₆, in space group R-3.", "Without a U, the gap in r²SCAN of a compound with moments on an open d shell can be several times too narrow."]}, "run_times": {"this_property": ["Our DFT code, r²SCAN single point with density of states (16 atoms, 75 k-points, 700-point k-mesh for the density of states, spin-polarised): 24 s on 16 vCPUs (Intel Xeon)."]}}